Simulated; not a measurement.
{"material": "amorphous Si₀.₈Sn₀.₂O₂ on 4H-SiC", "family": "amorphous insulators on GaN and silicon carbide", "design": {"channel": "4H-SiC", "host": "Si", "guest": "Sn", "share": 0.2, "nitrogen": 0}, "what": "one cell of amorphous Si₀.₈Sn₀.₂O₂", "formula": "Sn8O80Si32", "method": "Quenched from the melt with the learned potential PET-MAD, which also gave the vibrations, and relaxed with its cell in r²SCAN (our DFT code). The gap with vibrations is from one snapshot, so its difference from the gap at rest is noisy. A gap is at Γ. It passes over one filled level for every 20 anions, and up to as many empty ones that are spread over fewer than ten atoms. The optical permittivity is from r²SCAN in VASP.", "check_against_measurements": {"summary": "Barriers for holes were compared with 18 photoemission values from three groups, mostly of simple oxides on GaN. A change of insulator within one group's values was 0.63 eV off, against 1.03 eV for predicting no change, but among the metal oxides alone it was hardly better than predicting no change. Barriers for electrons failed the same check (1.6 eV off, no better than no change), and oxynitrides, the interface's own dipole and the other properties are unchecked.", "properties": {"barrier for holes": {"bar": "missed, with an error in a change of 0.63 eV, where 0.5 was allowed and predicting no change gives 1.03", "least_change_taken_as_resolved": "0.65 eV"}}, "failed": {"barrier for electrons": "an error in a change of 1.63 eV, against a bar of 0.50 and 1.60 for predicting no change"}}, "known_limit": "Against 12 measured cases on GaN and SiC, ten of this method's conduction edges were within about 0.8 eV, as often high as low. MgO's was about 3 eV too low, and that of an oxide of Al and Ti 1.5 eV too high. So a change in the barrier for electrons between insulators was no better than predicting none.", "caveats": ["By our own rule, a cell is partly crystallised if its cations' strongest Bragg peak is over half a perfect crystal's. Glassy ones have 0.15 to 0.4 of it, and some lie between.", "The hybrid's gaps of these glasses can miss those of real films by about 2 eV either way. Silica's is 9.9 eV against a measured 8.9 (Afanas'ev and Stesmans, 2000), and MgO's barriers on GaN are 2.3 eV for holes and 0.1 for electrons, against a measured 1.2 and 2.8 (Supardan and colleagues, 2019)."], "quench_ps": 13.8, "partly_crystallised": false, "density_g_cm3": 2.837, "optical_permittivity_zz": 2.328, "gap_ev": {"r2scan": 3.918, "hse06": 5.14, "dielectric_dependent_pbe0": 7.863, "dielectric_dependent_pbe0_with_vibrations": 7.116}, "cations": {"Si": {"anions_around": 4.0, "median_bond_angstrom": 1.617}, "Sn": {"anions_around": 4.5, "median_bond_angstrom": 1.955}}, "largest_force_left_ev_angstrom": 0.035, "structure_from_learned_potential": {"lattice_angstrom": [[12.221, 0.0, 0.0], [0.0, 12.221, 0.0], [0.0, 0.0, 12.221]], "sites_fractional": [["O", 0.0521, 0.2017, 0.9389], ["O", 0.3436, 0.509, 0.3962], ["O", 0.7286, 0.2086, 0.8792], ["O", 0.4408, 0.0474, 0.6034], ["O", 0.6305, 0.6668, 0.9498], ["O", 0.1456, 0.364, 0.0554], ["O", 0.0846, 0.925, 0.4417], ["Sn", 0.7294, 0.6502, 0.8255], ["O", 0.8126, 0.0902, 0.7183], ["O", 0.0092, 0.0524, 0.7895], ["O", 0.5473, 0.5316, 0.3294], ["O", 0.5793, 0.3052, 0.9996], ["O", 0.5071, 0.4627, 0.5341], ["O", 0.7196, 0.8343, 0.0504], ["Si", 0.4402, 0.8161, 0.1983], ["O", 0.7599, 0.0019, 0.9142], ["Si", 0.6713, 0.9476, 0.9985], ["Si", 0.875, 0.9422, 0.2686], ["O", 0.1865, 0.3383, 0.842], ["O", 0.6045, 0.0626, 0.7752], ["O", 0.4892, 0.2364, 0.5202], ["Sn", 0.192, 0.8074, 0.4838], ["Sn", 0.4981, 0.3434, 0.6352], ["Si", 0.7918, 0.7422, 0.4001], ["Si", 0.4977, 0.3657, 0.0873], ["O", 0.2834, 0.7555, 0.9432], ["Si", 0.5131, 0.1078, 0.5123], ["O", 0.6807, 0.1456, 0.287], ["O", 0.8007, 0.4289, 0.566], ["Si", 0.0187, 0.036, 0.4528], ["Si", 0.0414, 0.6684, 0.6694], ["Si", 0.8393, 0.7892, 0.6514], ["O", 0.1082, 0.6024, 0.0095], ["O", 0.2131, 0.394, 0.6354], ["O", 0.8217, 0.7878, 0.5203], ["O", 0.1419, 0.8558, 0.0822], ["Si", 0.0666, 0.0734, 0.9057], ["O", 0.9459, 0.5214, 0.1889], ["O", 0.6667, 0.7051, 0.4043], ["O", 0.4767, 0.0652, 0.3929], ["Sn", 0.7579, 0.1298, 0.424], ["O", 0.0108, 0.3589, 0.556], ["Si", 0.3098, 0.0551, 0.9504], ["O", 0.07, 0.7315, 0.5594], ["O", 0.7327, 0.7804, 0.7313], ["Si", 0.719, 0.1095, 0.1655], ["O", 0.5445, 0.8562, 0.4998], ["O", 0.7823, 0.3891, 0.9793], ["O", 0.2774, 0.0755, 0.3168], ["Si", 0.7416, 0.4251, 0.6856], ["Si", 0.2681, 0.8312, 0.0496], ["O", 0.2807, 0.8095, 0.6181], ["Si", 0.0941, 0.3258, 0.9346], ["Si", 0.2228, 0.5576, 0.3709], ["O", 0.0615, 0.5377, 0.6595], ["O", 0.8392, 0.3965, 0.7716], ["O", 0.9822, 0.9002, 0.2076], ["O", 0.3789, 0.4022, 0.035], ["Si", 0.5088, 0.9801, 0.8224], ["O", 0.4259, 0.9431, 0.2325], ["O", 0.1406, 0.5006, 0.4588], ["Si", 0.6291, 0.5357, 0.2257], ["Si", 0.4664, 0.5359, 0.435], ["O", 0.7529, 0.2158, 0.0962], ["O", 0.1917, 0.2536, 0.2401], ["O", 0.3873, 0.3505, 0.7489], ["O", 0.6471, 0.0864, 0.5254], ["Si", 0.8934, 0.3669, 0.4945], ["Si", 0.9268, 0.0282, 0.6912], ["O", 0.866, 0.6422, 0.3554], ["O", 0.9056, 0.8994, 0.6795], ["O", 0.2761, 0.5297, 0.8004], ["O", 0.6845, 0.5402, 0.7183], ["O", 0.3271, 0.9473, 0.0262], ["Sn", 0.0921, 0.5044, 0.1301], ["O", 0.6626, 0.6522, 0.1685], ["O", 0.4071, 0.0574, 0.861], ["Si", 0.8666, 0.4435, 0.8925], ["O", 0.9134, 0.4329, 0.3821], ["Sn", 0.1957, 0.64, 0.8821], ["O", 0.5713, 0.4662, 0.1308], ["O", 0.6368, 0.0349, 0.0942], ["Sn", 0.4174, 0.888, 0.5964], ["O", 0.0781, 0.1322, 0.3831], ["O", 0.1957, 0.5127, 0.2482], ["O", 0.3214, 0.774, 0.1574], ["O", 0.5196, 0.7902, 0.0968], ["O", 0.7456, 0.4843, 0.2631], ["Si", 0.8678, 0.522, 0.2962], ["O", 0.9089, 0.6822, 0.6875], ["O", 0.8018, 0.8442, 0.3136], ["Si", 0.0637, 0.9552, 0.1167], ["O", 0.8233, 0.0294, 0.1865], ["Si", 0.6337, 0.7312, 0.0656], ["O", 0.1167, 0.0589, 0.1794], ["O", 0.3298, 0.9048, 0.4317], ["O", 0.9782, 0.0704, 0.5742], ["O", 0.5628, 0.9225, 0.9296], ["O", 0.4757, 0.8793, 0.7458], ["O", 0.1925, 0.0401, 0.8882], ["O", 0.216, 0.6892, 0.3768], ["Si", 0.5435, 0.7496, 0.4238], ["Si", 0.377, 0.9951, 0.3436], ["Si", 0.7256, 0.0911, 0.8195], ["Si", 0.1652, 0.1308, 0.2802], ["O", 0.4883, 0.7572, 0.3043], ["Si", 0.7083, 0.2799, 0.9881], ["O", 0.853, 0.5748, 0.8972], ["O", 0.4701, 0.6592, 0.4857], ["O", 0.1003, 0.7119, 0.779], ["O", 0.4518, 0.2826, 0.1824], ["O", 0.8544, 0.2435, 0.4675], ["O", 0.2989, 0.1637, 0.0221], ["Sn", 0.2975, 0.2875, 0.1225], ["Si", 0.2664, 0.4046, 0.7578], ["O", 0.992, 0.4095, 0.9223], ["O", 0.0106, 0.0028, 0.0042], ["Si", 0.108, 0.4477, 0.5747], ["O", 0.8928, 0.0211, 0.3853], ["O", 0.648, 0.3314, 0.6881]]}, "structure_after_r2scan": {"lattice_angstrom": [[12.292, 0.034, 0.323], [0.034, 12.515, -0.185], [0.323, -0.185, 11.914]], "sites_fractional": [["O", 0.0523, 0.2072, 0.9372], ["O", 0.3449, 0.5159, 0.3914], ["O", 0.7286, 0.2045, 0.8786], ["O", 0.4436, 0.0529, 0.6104], ["O", 0.6306, 0.6693, 0.9448], ["O", 0.1445, 0.3679, 0.0536], ["O", 0.0823, 0.9169, 0.4361], ["Sn", 0.7432, 0.6517, 0.8252], ["O", 0.8174, 0.0835, 0.7184], ["O", 0.0105, 0.0471, 0.7956], ["O", 0.553, 0.5337, 0.3274], ["O", 0.5849, 0.2912, 0.0223], ["O", 0.4973, 0.45, 0.5236], ["O", 0.7092, 0.8369, 0.0524], ["Si", 0.4265, 0.8111, 0.2023], ["O", 0.7565, 0.0013, 0.9185], ["Si", 0.6653, 0.9494, 0.0056], ["Si", 0.8777, 0.9383, 0.2728], ["O", 0.1812, 0.3433, 0.833], ["O", 0.6101, 0.0559, 0.7749], ["O", 0.5383, 0.2236, 0.5229], ["Sn", 0.1899, 0.8114, 0.487], ["Sn", 0.5039, 0.3393, 0.6293], ["Si", 0.7839, 0.7406, 0.4005], ["Si", 0.4955, 0.368, 0.0919], ["O", 0.2949, 0.7534, 0.9304], ["Si", 0.5279, 0.0952, 0.5147], ["O", 0.69, 0.1579, 0.2964], ["O", 0.7936, 0.4182, 0.5625], ["Si", 0.0221, 0.0291, 0.4512], ["Si", 0.0377, 0.6689, 0.6725], ["Si", 0.8384, 0.793, 0.6559], ["O", 0.1192, 0.6045, 0.0057], ["O", 0.2049, 0.3975, 0.6216], ["O", 0.8127, 0.7812, 0.5252], ["O", 0.1395, 0.8549, 0.0592], ["Si", 0.0692, 0.08, 0.9087], ["O", 0.9503, 0.5283, 0.1852], ["O", 0.6568, 0.7189, 0.3948], ["O", 0.483, 0.0592, 0.3948], ["Sn", 0.7639, 0.1291, 0.4317], ["O", 0.0079, 0.3676, 0.5422], ["Si", 0.3099, 0.0584, 0.9529], ["O", 0.0689, 0.7311, 0.5613], ["O", 0.7347, 0.7874, 0.7457], ["Si", 0.7243, 0.1073, 0.173], ["O", 0.5251, 0.853, 0.5021], ["O", 0.781, 0.3816, 0.9867], ["O", 0.2909, 0.0924, 0.3218], ["Si", 0.7399, 0.4281, 0.6896], ["Si", 0.2693, 0.8326, 0.0383], ["O", 0.2701, 0.818, 0.6263], ["Si", 0.0906, 0.3293, 0.9327], ["Si", 0.2276, 0.5651, 0.3659], ["O", 0.0535, 0.5406, 0.6585], ["O", 0.8358, 0.3985, 0.7727], ["O", 0.9888, 0.9046, 0.2075], ["O", 0.3847, 0.3914, 0.0238], ["Si", 0.5102, 0.9827, 0.8271], ["O", 0.4201, 0.9367, 0.2365], ["O", 0.1382, 0.5103, 0.4509], ["Si", 0.6298, 0.5381, 0.2142], ["Si", 0.4658, 0.534, 0.4335], ["O", 0.7653, 0.2031, 0.0946], ["O", 0.1836, 0.2486, 0.2376], ["O", 0.376, 0.3422, 0.7297], ["O", 0.6567, 0.0526, 0.5193], ["Si", 0.8917, 0.364, 0.4852], ["Si", 0.9329, 0.0232, 0.6947], ["O", 0.8513, 0.6337, 0.3599], ["O", 0.9116, 0.8974, 0.6759], ["O", 0.2764, 0.5281, 0.7849], ["O", 0.6946, 0.5481, 0.7146], ["O", 0.325, 0.9474, 0.0182], ["Sn", 0.0979, 0.5111, 0.127], ["O", 0.6608, 0.6545, 0.1643], ["O", 0.4111, 0.0654, 0.8622], ["Si", 0.863, 0.4411, 0.8982], ["O", 0.9011, 0.4263, 0.3689], ["Sn", 0.2028, 0.6437, 0.8713], ["O", 0.565, 0.474, 0.1203], ["O", 0.6367, 0.0355, 0.1092], ["Sn", 0.404, 0.8994, 0.6062], ["O", 0.0819, 0.1218, 0.3813], ["O", 0.2058, 0.5199, 0.2384], ["O", 0.3095, 0.781, 0.1532], ["O", 0.5107, 0.7819, 0.0986], ["O", 0.7458, 0.4854, 0.2419], ["Si", 0.8612, 0.5197, 0.2897], ["O", 0.9052, 0.6875, 0.6958], ["O", 0.8119, 0.8374, 0.3152], ["Si", 0.0724, 0.9557, 0.114], ["O", 0.8204, 0.0215, 0.1959], ["Si", 0.6291, 0.7322, 0.0644], ["O", 0.1436, 0.0422, 0.1803], ["O", 0.319, 0.9216, 0.4424], ["O", 0.9888, 0.0674, 0.5784], ["O", 0.5568, 0.9316, 0.939], ["O", 0.4708, 0.8844, 0.7507], ["O", 0.1962, 0.0499, 0.888], ["O", 0.2231, 0.694, 0.3761], ["Si", 0.5301, 0.7466, 0.4252], ["Si", 0.3769, 0.0011, 0.3492], ["Si", 0.7266, 0.0862, 0.8224], ["Si", 0.1753, 0.1273, 0.2786], ["O", 0.4637, 0.7496, 0.3107], ["Si", 0.7132, 0.2715, 0.996], ["O", 0.8494, 0.5696, 0.9073], ["O", 0.4727, 0.6513, 0.495], ["O", 0.0962, 0.7105, 0.7832], ["O", 0.4369, 0.306, 0.1982], ["O", 0.8649, 0.238, 0.4649], ["O", 0.3014, 0.1609, 0.0348], ["Sn", 0.2941, 0.2938, 0.1229], ["Si", 0.2604, 0.4049, 0.7429], ["O", 0.988, 0.4093, 0.9245], ["O", 0.0146, 0.0164, 0.0144], ["Si", 0.1026, 0.4534, 0.566], ["O", 0.8959, 0.0161, 0.3918], ["O", 0.6388, 0.3465, 0.7056]]}, "run_times": ["r²SCAN and HSE06 on the channel's crystal in our DFT code (8 atoms): 8 s on 16 vCPUs (Intel Xeon).", "melt, quench and vibrations of the glass with PET-MAD, 6 runs (120 atoms): 2,360 to 2,807 s each on 4 vCPUs (AMD EPYC).", "r²SCAN relaxation of the glass in our DFT code, 6 runs (120 atoms): 118 to 1,053 s each on 16 vCPUs (AMD EPYC, Intel Xeon).", "levels of the glass in our DFT code, once with HSE06 and twice with dielectric-dependent PBE0, 6 runs (120 atoms): 264 to 503 s each on 16 vCPUs (AMD EPYC, Intel Xeon).", "melt and quench of the insulator on the channel with PET-MAD, 10 runs (285 atoms): 731 to 1,757 s each on 16 vCPUs (AMD EPYC, Intel Xeon).", "r²SCAN relaxation of the stack in our DFT code, 10 runs (381 atoms): 177 to 493 s each on 16 vCPUs (AMD EPYC, Intel Xeon)."]}